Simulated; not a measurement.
{"formula": "Ba3FeGe5O14", "space_group": "C2", "property": "Bader charges", "method": {"name": "r²SCAN+U (U = 2.5 eV on Fe), with Bader's analysis of the density", "program": "our DFT code", "known_error": "In our tests on over 100 crystals, our DFT code's and VASP's mean charges of an element differed by 0.01 e in the median, and by about 0.3 e at most, in perchlorates, where our DFT code's match a calculation with all the electrons."}, "notes": ["A Bader charge is not an oxidation state: in a salt it's usually smaller, and in an alloy it also counts how the atoms share the space.", "Our own script averages the atoms' charges, and gives any maximum of the density on a bond between two like atoms of a non-metal or metalloid to those atoms.", "The remaining notes are on the crystal's structure and ground state.", "The crystal's structure is within 0.1 Å of space group P321.", "In our tests on oxides, the gap in r²SCAN with a U missed measured ones by 0.5 eV on average, and was about as often too wide as too narrow.", "r²SCAN+U can choose the wrong magnetic order, or give one to a crystal that really has none.", "With a U, an order of the d orbitals can distort a crystal far more than it really does."], "caution": "The crystal's structure or ground state is in some doubt; see the notes after the results.", "structure": {"cell": {"a": 14.753, "b": 8.487, "c": 5.372, "beta": 90.23}, "sites": [["Ba", "2a", 0, 0, 0], ["Ba", "4c", 0.2061, 0.3806, 0.9998], ["Fe", "2a", 0, 0.5851, 0], ["Ge", "2b", 0, 0.3392, 0.5], ["Ge", "4c", 0.1251, 0.7109, 0.4986], ["Ge", "4c", 0.1664, 0.0871, 0.5052], ["O", "4c", 0.0558, 0.7566, 0.2519], ["O", "4c", 0.0578, 0.4178, 0.2527], ["O", "4c", 0.0797, 0.2006, 0.6489], ["O", "4c", 0.1141, 0.5817, 0.7412], ["O", "4c", 0.153, 0.8996, 0.6492], ["O", "4c", 0.1665, 0.0866, 0.1884], ["O", "4c", 0.2336, 0.661, 0.3494]], "relaxed_in": "r²SCAN+U (U = 2.5 eV on Fe)", "starting_structure": "a calculated one from the Materials Project"}, "values": {"mean_charges_e": {"Ba": 1.66, "Fe": 1.52, "Ge": 2.43, "O": -1.33}, "mean_basin_volumes_Å3": {"Ba": 24.1, "Fe": 9.8, "Ge": 8.0, "O": 15.3}}, "ground_state": {"method": "r²SCAN+U", "program": "our DFT code", "energy_above_hull_meV_per_atom": 11, "magnetic_order": "ferromagnetic", "kind_of_order_is_decided_in_this_method": false}, "notes_on_the_results": {"notes": ["The remaining notes are on the crystal's structure and ground state.", "The crystal's relaxation began in space group P321 with 23 atoms in the primitive cell, and didn't keep that symmetry.", "The magnetic order is undecided, since the lowest states are too close to rank with confidence.", "The gap depends on the order: in r²SCAN+U and on the same k-points, another state, with opposed spins and no net moment, has a gap that is 0.07 eV wider."]}, "run_times": {"this_property": ["Our DFT code, r²SCAN+U single point with Bader charges (23 atoms, 128 k-points, spin-polarised): 68 s on 16 vCPUs (AMD EPYC)."]}}